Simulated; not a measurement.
{"formula": "Sc2Mg2CuAu2Zn", "space_group": "P-4m2", "property": "Mössbauer parameters", "of": {"nucleus": "197Au"}, "method": {"name": "r²SCAN", "program": "dft", "known_error": "Those of linear gold(I) were 11 to 38% too small, and those of square-planar gold(III) up to 1.9 mm/s off, most of all where the measured one is near zero."}, "notes": ["Spin–orbit coupling is left out, which can move the gradients at and beside Au. In our tests it moved some heavy elements' by next to nothing, and Bi's in Bi₂Se₃ by over half.", "The line was fitted to shifts from −1.47 to +2.45 mm/s, so one outside that range may be further off."], "caution": "Some of these results are doubtful; see the notes after them.", "structure": {"cell": {"a": 4.621, "c": 6.576}, "sites": [["Sc", "2g", 0, 0.5, 0.245], ["Mg", "2g", 0, 0.5, 0.7536], ["Cu", "1a", 0, 0, 0], ["Au", "1b", 0.5, 0.5, 0], ["Au", "1d", 0, 0, 0.5], ["Zn", "1c", 0.5, 0.5, 0.5]], "relaxed_in": "r²SCAN", "starting_structure": "a calculated one from the Open Quantum Materials Database"}, "values": {"sites": {"Au1": {"isomer_shift_mm_per_s": null, "quadrupole_splitting_mm_per_s": -0.22, "Vzz_1e21_V_per_m2": -2.06, "asymmetry": 0, "Vzz_axis": "along c"}, "Au2": {"isomer_shift_mm_per_s": null, "quadrupole_splitting_mm_per_s": 0.12, "Vzz_1e21_V_per_m2": 1.13, "asymmetry": 0, "Vzz_axis": "along c"}}}, "ground_state": {"method": "r²SCAN", "program": "dft", "energy_above_hull_meV_per_atom": 17, "magnetic_order": "none"}, "notes_on_the_results": {"notes": ["The parameters are for atoms at rest. Velocities are for the γ ray of 77.3 keV. The splitting has the sign of eQVzz, for the ground level's tabulated quadrupole moment Q of +547 mb (Stone, IAEA, INDC(NDS)-0833, 2021). A site's number counts its element's sites in the structure's order.", "At Au1 the isomer shift comes out as +5.74 mm/s.", "At Au2 the isomer shift comes out as +5.42 mm/s.", "At Au2, a coarser mesh of k-points changes the quadrupole splitting by 0.01 mm/s.", "By Löwdin's projections in the DFT code, Au1's d orbitals hold 9.66 electrons, and dxy + dx²−y² − (dxz + dyz)/2 − dz² is 0.00, with z along the axis of Vzz; Au2's d orbitals hold 9.68 electrons, and dxy + dx²−y² − (dxz + dyz)/2 − dz² is 0.00, with z along the axis of Vzz. These counts move charge from anions to cations, so they compare only between sites with like neighbours, and to about 0.03 electron. A positive imbalance makes Vzz more positive, but uneven p orbitals, which aren't counted, often outweigh it.", "The isomer shift is against a source in Pt, from the density at the nucleus by a straight line that is fitted to the measured shifts of 12 sites. It misses those by nearly a fifth of their range, so the shift isn't given as a value."]}, "run_times": {"this_property": ["r²SCAN single point with electric field gradients (8 atoms, 2,916 k-points): 70 s on 4 vCPUs (Intel Xeon).", "r²SCAN single point with electric field gradients on a coarser k-mesh as a check (8 atoms, 1,372 k-points): 38 s on 4 vCPUs (Intel Xeon).", "r²SCAN single point (8 atoms, 640 k-points): 38 s on 4 vCPUs (AMD EPYC).", "Together these used 9.7 vCPU-minutes."]}}